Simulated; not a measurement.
{"formula": "La3Mg4Si4", "space_group": "Immm", "property": "plasma frequency and Fermi velocity", "method": {"name": "r²SCAN", "program": "The DFT code and BoltzTraP2 26.3.1", "known_error": "In our tests on 28 metals, its plasma frequencies missed the measured ones by 13% in the median and were mostly too high, most of all in the magnets Fe and FeSn, at 1.7 and 2.6 times the measured."}, "notes": ["BoltzTraP2 interpolated the bands from 1013 irreducible k-points. The sums over the Fermi surface are at 300 K, without spin–orbit coupling. The plasma frequency is Drude's, unscreened. All electrons are taken to have one mean free path λ, which isn't calculated. Correlations that make electrons heavier are left out."], "structure": {"cell": {"a": 4.377, "b": 4.457, "c": 26.579}, "sites": [["La", "2a", 0, 0, 0], ["La", "4j", 0.5, 0, 0.3586], ["Mg", "4i", 0, 0, 0.2502], ["Mg", "4j", 0.5, 0, 0.0929], ["Si", "4i", 0, 0, 0.4557], ["Si", "4j", 0.5, 0, 0.1895]], "relaxed_in": "r²SCAN", "starting_structure": "a calculated one from the Open Quantum Materials Database"}, "values": {"plasma_frequency_eV": 2.44, "rms_fermi_velocity_1e5_m_per_s": 3.23, "resistivity_times_mean_free_path_1e-16_ohm_m2": 32.6, "lowest_plasma_frequency_eV": 2.36, "highest_plasma_frequency_eV": 2.57, "resistivity_times_mean_free_path_along_best_axis_1e-16_ohm_m2": 31.5, "resistivity_times_mean_free_path_along_worst_axis_1e-16_ohm_m2": 34.6}, "ground_state": {"method": "r²SCAN", "program": "dft", "energy_above_hull_meV_per_atom": 41, "magnetic_order": "none"}, "notes_on_the_results": {"notes": ["The plasma frequency is 2.57 eV along c, 2.40 along a and 2.36 along b, with a root mean square of 2.44. On their own k-mesh, these sums have 0.52 states per eV and atom at the Fermi level.", "The resistivity times λ is 31.5 × 10⁻¹⁶ Ω m² along c, 31.8 along b and 34.6 along a, with a harmonic mean of 32.6."]}, "run_times": {"this_property": ["r²SCAN single point with band energies, 7 runs (11 atoms, 200 k-points): from 12 s (bands at 67 k-points) to 28 s (bands at 1,013 k-points) on 16 vCPUs (AMD EPYC), summing to 1.8 min.", "BoltzTraP2, band interpolation and Boltzmann transport, 4 runs (11 atoms, 5 bands): from 3 s (157 irreducible k-points) to 8 s (1,013 irreducible k-points) on 4 vCPUs (AMD EPYC), summing to 18 s.", "Together these used 31 vCPU-minutes."]}}